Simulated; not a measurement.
{"formula": "La2Pd4AlSi3", "space_group": "P-4m2", "property": "electric field gradients and quadrupole couplings", "method": {"name": "r²SCAN", "program": "our DFT code", "known_error": "In our tests on 74 crystals, 83 quadrupole couplings of various elements lay typically 10% from the measured ones, and within 25% four times in five, though small ones can be far off."}, "notes": ["The gradients are for atoms at rest. Vzz is the tensor's principal value of largest size. A coupling is the size of eQVzz/h, for the isotope's tabulated quadrupole moment Q (Stone, IAEA, INDC(NDS)-0833, 2021). A site's number counts its element's sites in the structure's order."], "caution": "Some of these results are doubtful; see the notes after them.", "structure": {"cell": {"a": 4.282, "c": 10.153}, "sites": [["La", "2g", 0, 0.5, 0.2496], ["Pd", "1a", 0, 0, 0], ["Pd", "1b", 0.5, 0.5, 0], ["Pd", "2g", 0, 0.5, 0.6303], ["Al", "1c", 0.5, 0.5, 0.5], ["Si", "1d", 0, 0, 0.5], ["Si", "2g", 0, 0.5, 0.8742]], "relaxed_in": "r²SCAN", "starting_structure": "a calculated one from the Alexandria database"}, "values": {"sites": {"La": {"Vzz_1e21_V_per_m2": 5.38, "asymmetry": 0.5, "isotope": "139La", "quadrupole_coupling_size_MHz": 26.8, "highest_NQR_line_MHz": 5.59}, "Pd1": {"Vzz_1e21_V_per_m2": 1.46, "asymmetry": 0.0, "isotope": "105Pd", "quadrupole_coupling_size_MHz": 23.4, "highest_NQR_line_MHz": 7.01}, "Pd2": {"Vzz_1e21_V_per_m2": 1.5, "asymmetry": 0.0, "isotope": "105Pd", "quadrupole_coupling_size_MHz": 23.9, "highest_NQR_line_MHz": 7.16}, "Pd3": {"Vzz_1e21_V_per_m2": 3.92, "asymmetry": 0.72, "isotope": "105Pd", "quadrupole_coupling_size_MHz": 62.5, "highest_NQR_line_MHz": 17.3}, "Al": {"Vzz_1e21_V_per_m2": -1.63, "asymmetry": 0.0, "Vzz_axis": "along c", "isotope": "27Al", "quadrupole_coupling_size_MHz": 5.79, "highest_NQR_line_MHz": 1.74}, "Si1": {"Vzz_1e21_V_per_m2": -2.19, "asymmetry": 0.0}, "Si2": {"Vzz_1e21_V_per_m2": 0.13, "asymmetry": 0.04}}}, "ground_state": {"method": "r²SCAN", "program": "our DFT code", "energy_above_hull_meV_per_atom": 22, "magnetic_order": "none"}, "notes_on_the_results": {"notes": ["By Löwdin's projections, Al's p orbital along the axis of Vzz holds 0.82 electrons, and the two across it 0.69 each on average. These counts move charge from anions to cations, so they compare only between sites with like neighbours, and to about 0.03 electron. In our tests an imbalance of under 0.2 electron followed the gradient poorly.", "The gradient at Pd1, Pd2 and Pd3 is what is left of large parts that cancel. In our repeats of gradients over 0.3 × 10²¹ V/m² that passed our other checks, our DFT code's and VASP's sizes differed by over a quarter at 3 of 36 sites of Pd and 12 of 55 of Pt.", "At La, Pd1, Pd2, Pd3, Si1 and Si2, a coarser mesh of k-points may change the gradient by up to a quarter, or by 0.04 × 10²¹ V/m² where it is small."]}, "run_times": {"this_property": ["Our DFT code, r²SCAN single point with electric field gradients (10 atoms, 2,250 k-points): 25 s on 16 vCPUs (AMD EPYC).", "Our DFT code, r²SCAN single point with electric field gradients (10 atoms, 968 k-points): 38 s on 4 vCPUs (AMD EPYC).", "Our DFT code, r²SCAN single point (10 atoms, 486 k-points): 36 s on 4 vCPUs (AMD EPYC).", "Together these used 12 vCPU-minutes."]}}